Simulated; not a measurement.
{"reaction": "[Pd(C₃H₄N₂)(H₂O)₃]²⁺ + C₃H₄N₂ ⇌ [Pd(C₃H₄N₂)₂(H₂O)₂]²⁺ + H₂O", "what": "Binding of C₃H₄N₂, to give Pd(II) with 2 × pyrazole, at a net charge of +2", "ligand": {"name": "pyrazole", "as_a_neutral_molecule": "C₃H₄N₂", "SMILES_without_its_movable_protons,_and_with_its_donors_numbered": "c1cc[n-:1][n:2]1"}, "about": "An equilibrium in water at 25 °C and infinite dilution, of the sort that decides what wet etches, cleans and polishes dissolve and keep in solution. A complex here has one central atom, and is given in its lowest form found, with whatever number of bound waters that has. Ions and ligands are crossed to fill series, so many of these species would really precipitate, polymerise or react further, or form too slowly to be seen, and none of that is considered.", "series": ["Binding of C₃H₄N₂, to give M(II) with 2 × pyrazole, at a net charge of +2", "Binding of L, with a charge of 0, to give Pd(II) with 2 × L, at a net charge of +2", "Binding of C₃H₄N₂, to give Pd(II) with n × pyrazole, at a net charge of +2"], "method": {"solvent": "There are two models of the water, both inside a continuum. The fuller one gives each solute 12 explicit outer waters, beyond any that are bound to its centre. The other has no outer waters. The continuum has no hydrogen bonds, and hydrates small or highly charged ions too weakly, so without outer waters a reaction that neutralises charge is often too favourable by many powers of ten.", "structures": "The learned potential OrbMol-v2, with a cheap continuum and corrections from DFT, searched the number of bound waters, the donors, the protons' places, the shape and the conformation. The lowest forms were then relaxed in B3LYP-D4 by PySCF, in C-PCM water with SMD's radii, with def2-SVP on H to F, def2-TZVP on heavier atoms (less the main groups' f functions), and diffuse functions on N, chalcogens and halogens. They were ranked by their free energy in ωB97M-V, the main method, less 8 kJ/mol for each bound water, which is our estimate of its gain from outer waters. The lowest was given outer waters, as were any close second and any likely form with one or two more bound waters, which may last only among outer ones. The lowest of those was then taken, by that method and the potential's vibrations, or by DFT's own where those were in doubt. It's used in every method. The model with no outer waters uses the form from which that cluster was begun, which needn't be its own lowest. Except under its clusters, a species is described below as it is with no outer waters.", "outer_waters": "The learned potential searched about 250 arrangements of the outer waters on that form, and B3LYP-D4 relaxed the whole of the likeliest cluster in which the solute keeps its protons and ligands. Its vibrations are from one-sided differences of DFT's forces, less the potential's estimate of their anharmonic error. A solute X has the chemical potential of X(H₂O)₁₂, less that of (H₂O)₁₂ at a twelfth of the liquid's concentration. One minimum so stands for the liquid's many arrangements. Bound waters may come off as it relaxes, which leaves more than 12 outer ones, and those further ones are subtracted at water's own chemical potential. The solute's conformation isn't searched again among the waters, so it may keep an inner hydrogen bond that they would really open. A free ligand, or an ion with only water's ligands, usually has the mean of two or three independent searches. Any CCSD(T) value with outer waters is ωB97M-V's, plus what CCSD(T) changes in the reaction without them, in which each proton is for this counted as H₃O⁺ less H₂O. There is none if a species has another form among the waters.", "free_energies": "All methods share the terms for nuclear motion: a rigid rotor with B3LYP-D4's unscaled harmonic vibrations, from differences of its forces, with Grimme's free-rotor entropy for modes under about 100 cm⁻¹. Small imaginary wavenumbers, which waters' nearly free turns often give, count as real. The terms include the spin's multiplicity and the symmetry number, which for a complex and its clusters is that of its donors on the nearest ideal polyhedron, halved if it's chiral and its ligand isn't. A linear complex has the whole molecule's, if that is larger. Other forms, conformers and orbital degeneracy aren't counted. Solutes are at 1 mol/L, and water is the pure liquid.", "energies": "Final energies are single points by PySCF, in the def2-TZVPD basis with density fitting, in SMD's continuum of water at 25 °C, with SMD18's radii for Br and I and at least 2 Å for each metal. Elements past Kr have def2's scalar-relativistic core potentials, and there is no other relativity, no spin–orbit coupling and no counterpoise correction. The second continuum is C-PCM, with 1.2 times the van der Waals radii (1.32 Å for H, and at least 2.4 Å for metals) and no surface tensions. The values in a vacuum are on the same structures. There most ions with two or more negative charges don't bind their last electrons, which only the basis holds in. CCSD(T) is a composite estimate of its basis limit in a vacuum, with ωB97M-V's solvation energy added: Hartree–Fock in quadruple zeta, MP2's correlation extrapolated from triple and quadruple zeta (both by PySCF), and Psi4's DLPNO-CCSD(T) less its local MP2 in triple zeta, with its normal cut-offs, but for a tight one on pairs and looser ones on triples. The bases are jun-cc-pV(n+d)Z for H, B to F and Al to Cl, cc-pwCVnZ for the d block, and aug-cc-pwCVnZ less its highest diffuse shell for the heavier p block, with core potentials from Cu on. The d block's outer cores and the heavier p block's d shells are correlated, and other cores are frozen. On 14 small reactions of ours, the local approximation was 0.014 eV (0.6% of their mean size) from canonical CCSD(T) on average, and at most 0.04 eV (3%), and bound every complex a little too weakly.", "water": "With outer waters, a water molecule's chemical potential is the step from (H₂O)₁₂ to (H₂O)₁₃, by the means of about 16 searches of each. Without them, it's that of one molecule in the continuum, at 55.34 mol/L.", "properties": "Charges, spins and Wiberg's bond orders are of ωB97M-V's orbitals in SMD, in intrinsic atomic orbitals that are built on the free atoms' Hartree–Fock orbitals. The frontier levels are that calculation's too, where the lowest empty one is often a diffuse state, and the dipole is about the centre of mass.", "tests": "Of 464 species that were searched again with twice the starts, 13 came out over 14 kJ/mol lower with outer waters, which is 2.5 powers of ten in a constant, and 13 as much higher. The largest fall was 25 kJ/mol. Of 925 searches of outer waters on ions that had several, 1 ended over 25 kJ/mol above their middle one, or the lower of two. Such a stray is left out, but wouldn't be noticed in a complex with a ligand, which nearly always has only one. In 189 reactions with no outer waters, ωB97M-V/def2-QZVPPD was 2.9 kJ/mol from the main method on average (4.2% of their free energies' mean size). In 189 reactions with no outer waters, ωB97M-V by Psi4 was 0.9 kJ/mol from the main method on average (1.3% of their free energies' mean size).", "runs": "The runs below include those on rival forms, whose warnings needn't apply to the forms that are used."}, "results": [{"model": "with 12 outer waters", "equation": "[Pd(C₃H₄N₂)(H₂O)₃]²⁺ + C₃H₄N₂ ⇌ [Pd(C₃H₄N₂)₂(H₂O)₂]²⁺ + H₂O", "known_error": "Against 553 binding constants that were measured, or follow from measured constants, ωB97M-V's values with 12 outer waters were 2.5 powers of ten off on average (50% of their mean size), with a mean error of +1.8. The other methods' average misses were: PBE0-D3(BJ) 3.3, r²SCAN-D4 2.9, CCSD(T) 2.5 (on 131). Between like-charged cases that differ only in the ion or the ligand, the 2741 changes were off by 67% of their measured mean size, and 92% of the 1754 of a power of ten or more had the right sign. Within one oxidation state, the 2708 changes were off by 67% of their measured mean size, and 92% of the 1736 of a power of ten or more had the right sign. The check of ωB97M-V, whose marks were 2 powers of ten, 50% and 85%, was missed. For the 270 with a ligand that we class, like this one, as binding by one donor, the mean error was +0.3, with a standard deviation of 1.9. For the 78 with this case's charges, the mean error was +2.4, with a standard deviation of 1.8. For the 11 with this ion, the mean error was +0.3, with a standard deviation of 1.9. Too few have this ligand to give an error for those.", "scatter": "Independent searches of one solute's outer waters scatter by about 6 kJ/mol, which here is a standard deviation of about 1.5 in the value.", "log₁₀ K of binding": {"ωB97M-V": 9.3, "PBE0-D3(BJ)": 9.3, "r²SCAN-D4": 9.1, "CCSD(T)": 10.1}, "agreement": "The 4 methods agree in sign, and span 1.0, or 11% of ωB97M-V's value. They share the structures and the model of the water, whose errors aren't in that spread."}, {"model": "with no outer waters", "equation": "[Pd(C₃H₄N₂)(H₂O)₃]²⁺ + C₃H₄N₂ ⇌ [Pd(C₃H₄N₂)₂(H₂O)₂]²⁺ + H₂O", "known_error": "Against 553 binding constants that were measured, or follow from measured constants, ωB97M-V's values with no outer waters were 9.3 powers of ten off on average (185% of their mean size), with a mean error of +9.3. The other methods' average misses were: PBE0-D3(BJ) 10.0, r²SCAN-D4 10.1, LC-ωPBE-D3(BJ) 10.4, CCSD(T) 9.1 (on 188). Between like-charged cases that differ only in the ion or the ligand, the 2741 changes were off by 121% of their measured mean size, and 93% of the 1754 of a power of ten or more had the right sign. Within one oxidation state, the 2708 changes were off by 120% of their measured mean size, and 93% of the 1736 of a power of ten or more had the right sign. The check of ωB97M-V, whose marks were 2 powers of ten, 50% and 85%, was missed. For the 270 with a ligand that we class, like this one, as binding by one donor, the mean error was +6.9, with a standard deviation of 5.1. For the 78 with this case's charges, the mean error was +4.3, with a standard deviation of 3.5. For the 11 with this ion, the mean error was +6.0, with a standard deviation of 3.2. Too few have this ligand to give an error for those.", "log₁₀ K of binding": {"ωB97M-V": 8.9, "PBE0-D3(BJ)": 10.1, "r²SCAN-D4": 10.0, "LC-ωPBE-D3(BJ)": 10.6, "CCSD(T)": 9.8}, "agreement": "The 5 methods agree in sign, and span 1.7, or 19% of ωB97M-V's value. They share the structures and the model of the water, whose errors aren't in that spread.", "in_another_continuum": {"ωB97M-V in C-PCM": 10.6}}], "free_energy's_parts_kJ_per_mol": {"ωB97M-V energy in a vacuum": -157.5, "ωB97M-V SMD solvation": 87.9, "B3LYP-D4 nuclear motion, with spin and symmetry": 18.5, "total with no outer waters": -51.1, "ωB97M-V change to the model with outer waters": -1.9, "total with 12 outer waters": -52.9}, "species": [{"species": "[Pd(C₃H₄N₂)(H₂O)₃]²⁺", "spin": "singlet", "spins_tried": ["singlet"], "coordination_number": 4, "shape": "square planar", "opposite_each_other": ["H₂O and H₂O", "H₂O and ring N of C₃H₄N₂"], "bonds_to_the_centre": [{"donor": "ring N of C₃H₄N₂", "B3LYP-D4_lengths_Å": [1.984], "ωB97M-V_bond_orders": [0.48]}, {"donor": "H₂O", "B3LYP-D4_lengths_Å": [2.05, 2.05, 2.07], "ωB97M-V_bond_orders": [0.32, 0.32, 0.27]}], "ωB97M-V_charges_e": {"Pd": 1.04, "C₃H₄N₂": 0.33, "H₂O, on average": 0.21}, "the_ligands'_movable_protons_are_on": {"ring N": 1}, "most_positive_proton": {"on": "O", "ωB97M-V_charge_e": 0.457, "B3LYP-D4_bond_length_Å": 0.976}, "ωB97M-V_levels_eV": {"highest filled": -10.023, "lowest empty": -0.855}, "ωB97M-V_dipole_D": 8.73, "ωB97M-V_SMD_solvation_energy_kJ_per_mol": -878.7, "CCSD_T1_diagnostic": 0.0164, "B3LYP-D4_zero_point_energy_kJ_per_mol": 396.3, "symmetry_number": 2, "searched": {"relaxations by the learned potential": 352, "constitutions ranked by DFT": 8, "forms that DFT began to relax": 4}, "its_clusters_with_outer_waters": [{"hydrogen_bonds_given_to_the_outer_waters": 6, "hydrogen_bonds_taken_from_them": 1, "ωB97M-V_charge_on_them_e": 0.55, "B3LYP-D4_bonds_to_the_centre_Å": {"ring N of C₃H₄N₂": [1.998], "H₂O": [2.039, 2.05, 2.052]}, "ωB97M-V_chemical_potential_less_that_with_no_outer_waters_kJ_per_mol": -44.4}]}, {"species": "C₃H₄N₂", "spin": "singlet", "the_ligands'_movable_protons_are_on": {"ring N": 1}, "most_positive_proton": {"on": "N", "ωB97M-V_charge_e": 0.366, "B3LYP-D4_bond_length_Å": 1.018}, "ωB97M-V_most_negative_donor's_charge_e": -0.34, "ωB97M-V_levels_eV": {"highest filled": -9.419, "lowest empty": 1.356}, "ωB97M-V_dipole_D": 3.29, "ωB97M-V_SMD_solvation_energy_kJ_per_mol": -28.4, "CCSD_T1_diagnostic": 0.012, "B3LYP-D4_zero_point_energy_kJ_per_mol": 186.8, "symmetry_number": 1, "searched": {"relaxations by the learned potential": 132, "constitutions ranked by DFT": 1, "forms that DFT began to relax": 1}, "its_clusters_with_outer_waters": [{"hydrogen_bonds_given_to_the_outer_waters": 1, "hydrogen_bonds_taken_from_them": 2, "ωB97M-V_charge_on_them_e": -0.06, "ωB97M-V_chemical_potential_less_that_with_no_outer_waters_kJ_per_mol": 16.0}, {"hydrogen_bonds_given_to_the_outer_waters": 1, "hydrogen_bonds_taken_from_them": 2, "ωB97M-V_charge_on_them_e": -0.07, "ωB97M-V_chemical_potential_less_that_with_no_outer_waters_kJ_per_mol": 16.1}, {"hydrogen_bonds_given_to_the_outer_waters": 1, "hydrogen_bonds_taken_from_them": 2, "ωB97M-V_charge_on_them_e": -0.06, "ωB97M-V_chemical_potential_less_that_with_no_outer_waters_kJ_per_mol": 13.5}]}, {"species": "[Pd(C₃H₄N₂)₂(H₂O)₂]²⁺", "spin": "singlet", "spins_tried": ["singlet"], "coordination_number": 4, "shape": "square planar", "opposite_each_other": ["H₂O and ring N of C₃H₄N₂", "H₂O and ring N of C₃H₄N₂"], "bonds_to_the_centre": [{"donor": "ring N of C₃H₄N₂", "B3LYP-D4_lengths_Å": [1.983, 1.988], "ωB97M-V_bond_orders": [0.46, 0.46]}, {"donor": "H₂O", "B3LYP-D4_lengths_Å": [2.078, 2.08], "ωB97M-V_bond_orders": [0.26, 0.26]}], "ωB97M-V_charges_e": {"Pd": 0.98, "C₃H₄N₂, on average": 0.32, "H₂O, on average": 0.19}, "the_ligands'_movable_protons_are_on": {"ring N": 2}, "most_positive_proton": {"on": "O", "ωB97M-V_charge_e": 0.453, "B3LYP-D4_bond_length_Å": 0.975}, "ωB97M-V_levels_eV": {"highest filled": -9.969, "lowest empty": -0.442}, "ωB97M-V_dipole_D": 7.73, "ωB97M-V_SMD_solvation_energy_kJ_per_mol": -788.3, "CCSD_T1_diagnostic": 0.0165, "B3LYP-D4_zero_point_energy_kJ_per_mol": 521.8, "symmetry_number": 2, "searched": {"relaxations by the learned potential": 220, "constitutions ranked by DFT": 5, "forms that DFT began to relax": 7}, "B3LYP-D4_harmonic_wavenumbers_cm⁻¹": "15i 38 58 69 84 106 120 151 197 213 238 247 254 291 319 420 426 553 557 579 624 626 630 657 661 752 775 780 877 893 896 917 918 938 940 966 968 1056 1062 1080 1082 1138 1141 1213 1216 1296 1297 1404 1408 1448 1449 1523 1524 1563 1567 1588 1614 3268 3269 3275 3277 3286 3287 3581 3590 3709 3715 3781 3787", "B3LYP-D4_atoms_Å": "Pd 0.000 0.000 0.000; C -2.410 -1.651 -2.908; C -1.827 -2.838 -2.476; C -0.925 -2.463 -1.469; N -0.964 -1.133 -1.312; N -1.868 -0.653 -2.184; H -3.157 -1.443 -3.670; H -2.028 -3.842 -2.841; H -0.263 -3.070 -0.855; C -3.167 1.693 2.012; C -3.804 0.492 1.716; C -2.860 -0.260 1.001; N -1.727 0.447 0.877; N -1.928 1.628 1.491; H -3.499 2.580 2.548; H -4.815 0.197 1.984; H -2.939 -1.260 0.581; O 1.807 -0.547 -0.868; O 0.967 1.238 1.363; H 1.793 -0.566 -1.842; H 1.173 0.793 2.205; H -1.179 2.318 1.540; H 2.547 0.037 -0.624; H 1.813 1.595 1.037; H -2.057 0.347 -2.243", "its_clusters_with_outer_waters": [{"hydrogen_bonds_given_to_the_outer_waters": 6, "hydrogen_bonds_taken_from_them": 1, "ωB97M-V_charge_on_them_e": 0.46, "B3LYP-D4_bonds_to_the_centre_Å": {"ring N of C₃H₄N₂": [1.99, 1.996], "H₂O": [2.056, 2.068]}, "ωB97M-V_chemical_potential_less_that_with_no_outer_waters_kJ_per_mol": -40.1}], "the_first_cluster's_B3LYP-D4_atoms_Å": "Pd 0.000 0.000 0.000; C -2.937 -1.944 -2.103; C -2.201 -3.089 -1.807; C -1.077 -2.629 -1.100; N -1.142 -1.296 -0.989; N -2.273 -0.892 -1.590; H -3.872 -1.804 -2.641; H -2.441 -4.116 -2.069; H -0.243 -3.178 -0.670; C -2.857 0.846 2.849; C -2.718 -0.500 3.173; C -1.751 -0.994 2.282; N -1.338 -0.004 1.482; N -2.018 1.103 1.829; H -3.484 1.631 3.265; H -3.244 -1.051 3.948; H -1.339 -1.995 2.176; O 1.336 0.033 -1.579; O 1.092 1.439 0.983; H 0.881 0.563 -2.298; H 1.100 1.360 1.993; H -1.825 1.994 1.345; H 2.142 0.556 -1.317; H 2.023 1.496 0.624; H -2.477 0.127 -1.644; O -4.322 3.314 -2.912; H -4.036 4.189 -3.220; H -5.070 3.497 -2.322; O 5.813 0.741 0.115; H 5.927 0.518 1.053; H 6.072 -0.065 -0.359; O -0.664 3.384 4.195; H -0.521 4.088 3.516; H -0.432 3.797 5.040; O 2.414 4.562 1.708; H 2.603 4.457 0.744; H 2.497 3.668 2.074; O 0.458 4.108 -2.109; H 0.378 3.288 -2.642; H -0.086 3.919 -1.313; O -0.185 5.170 2.161; H 0.787 5.049 1.989; H -0.335 6.124 2.236; O 3.262 1.536 -0.485; H 4.184 1.255 -0.266; H 3.288 2.491 -0.741; O -2.312 1.876 -1.731; H -3.034 2.423 -2.123; H -1.926 2.403 -1.002; O -0.872 3.305 0.282; H -0.817 4.084 0.883; H -0.059 2.795 0.491; O 2.895 4.183 -0.980; H 2.022 4.198 -1.463; H 3.484 4.785 -1.460; O -0.060 1.567 -3.236; H -0.948 1.627 -2.796; H -0.228 1.333 -4.162; O 0.964 1.304 3.571; H 0.364 2.051 3.835; H 0.487 0.495 3.814"}], "run_times": ["a search by a learned potential (OrbMol-v2, with a cheap continuum), with single points and forces by B3LYP-D4 in C-PCM water in PySCF, 2 runs (19 atoms): 278 to 383 s each on 8 vCPUs (AMD EPYC).", "relaxation of the likeliest forms by B3LYP-D4 in C-PCM water, in PySCF, 2 runs (19 to 28 atoms): 229 to 1,108 s each on 8 vCPUs (AMD EPYC).", "a search by a learned potential (OrbMol-v2, with a cheap continuum), with single points by B3LYP-D4 in C-PCM water in PySCF, 2 runs (3 to 9 atoms): 18 to 88 s each on 8 vCPUs (AMD EPYC).", "relaxation of the likeliest forms by B3LYP-D4 in C-PCM water, in PySCF, 2 runs (3 to 9 atoms): 17 to 26 s each on 4 vCPUs (AMD EPYC).", "vibrations by B3LYP-D4 in C-PCM water, in PySCF, 2 runs (3 to 9 atoms): 5 to 80 s each on 4 vCPUs (AMD EPYC, Intel Xeon).", "def2-TZVPD single points in PySCF, in four functionals in SMD water, and in ωB97M-V also in C-PCM and a vacuum, 7 runs (3 to 25 atoms): 11 to 1,283 s each on 4 vCPUs (AMD EPYC, Intel Xeon).", "vibrations by B3LYP-D4 in C-PCM water, in PySCF, 2 runs (19 to 25 atoms): 268 to 1,123 s each on 16 vCPUs (AMD EPYC).", "a search of outer waters by a learned potential (OrbMol-v2, with a cheap continuum), 5 runs (45 to 61 atoms): 779 to 1,229 s each on 32 vCPUs (AMD EPYC, Intel Xeon).", "relaxation with outer waters by B3LYP-D4 in C-PCM water, in PySCF, 5 runs (45 to 61 atoms): 387 to 2,040 s each on 16 vCPUs (AMD EPYC).", "vibrations with outer waters by B3LYP-D4 in C-PCM water, in PySCF, 8 runs (45 to 61 atoms): 1,292 to 2,959 s each on 32 vCPUs (AMD EPYC).", "def2-TZVPD single points in PySCF, in three functionals in SMD water, 4 runs (45 to 55 atoms): 629 to 2,345 s each on 16 vCPUs (AMD EPYC).", "a search by a learned potential (OrbMol-v2, with a cheap continuum), with single points and forces by B3LYP-D4 in C-PCM water in PySCF (28 atoms): 444 s on 16 vCPUs (AMD EPYC).", "def2-TZVPD single points in PySCF, in three functionals in SMD water (61 atoms): 1,741 s on 32 vCPUs (Intel Xeon)."]}